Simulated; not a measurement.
{"formula": "Sr3CaFe4O12", "space_group": "Amm2", "property": "band gap", "method": {"name": "HSE06, without phonons or spin–orbit coupling", "program": "dft", "known_error": "In our tests HSE06 and r²SCAN disagreed on which magnets are half-metals, as on Co₂MnSi and Co₂FeSi, and we have no test of one spin's gap against measurement."}, "notes": ["HSE06 exaggerates a metal's splitting of the spins, and can make a half-metal of one that really has no such gap, or no moments.", "The calculation keeps the crystal's symmetry, so it could miss a gap that needs orbitals or charges to order, or atoms to pair.", "The remaining notes are on the crystal's structure and ground state.", "r²SCAN+U can choose the wrong magnetic order, or give one to a crystal that really has none."], "caution": "The crystal's structure or ground state is in some doubt; see the notes after the results.", "values": {"band_gap_eV": 0.0, "gap_of_one_spin_eV": 1.98, "sizes_of_the_largest_moments_within_atomic_spheres_μB": {"Fe": 3.52}}, "structure": {"cell": {"a": 7.654, "b": 7.646, "c": 7.694}, "sites": [["Sr", "2a", 0, 0, 0], ["Sr", "2a", 0, 0, 0.4981], ["Sr", "2b", 0.5, 0, 0.502], ["Ca", "2b", 0.5, 0, 0.0062], ["Fe", "8f", 0.2518, 0.25, 0.2509], ["O", "4c", 0.2309, 0, 0.2467], ["O", "4c", 0.2777, 0, 0.7614], ["O", "4d", 0, 0.2295, 0.75], ["O", "4e", 0.5, 0.2232, 0.2442], ["O", "8f", 0.2529, 0.2466, 0.5007]], "relaxed_in": "r²SCAN+U (U = 2.5 eV on Fe)", "starting_structure": "a calculated one from the Materials Project"}, "ground_state": {"method": "r²SCAN+U", "program": "dft", "energy_above_hull_meV_per_atom": 12, "band_gap_eV": 0.0, "magnetic_order": "ferromagnetic"}, "notes_on_the_results": {"notes": ["It is a half-metal in HSE06: the minority spin has a gap of 1.98 eV, with the Fermi level about 0.9 eV above the gap's lower edge.", "In r²SCAN+U it is a half-metal too.", "The remaining notes are on the crystal's structure and ground state.", "The crystal's relaxation began in space group Pm with 20 atoms in the primitive cell, and ended within 0.03 Å of the higher symmetry of space group Amm2.", "The crystal comes out as a metal with its U, which suits insulators: a U favours moments, and an order of charges or orbitals that would open a gap can be missed."]}, "run_times": {"this_property": ["HSE06 single point with band energies, 2 runs (20 atoms, 64 k-points, bands at 6 k-points, spin-polarised): 9.1 to 9.8 min each on 16 vCPUs (AMD EPYC).", "PBEsol+U single point, 6 runs (20 atoms, 12 k-points, spin-polarised): 13 to 20 s each on 4 vCPUs (AMD EPYC), summing to 1.7 min.", "PBEsol+U search for the lowest filling of the orbitals (20 atoms, 12 k-points, spin-polarised, light settings): 1.8 min on 4 vCPUs (AMD EPYC).", "Together these used 5.3 vCPU-hours."]}}